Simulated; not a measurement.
{"formula": "Sb2Te3", "space_group": "R-3m", "property": "sound speeds, the Debye temperature, and rough estimates of the thermal conductivity", "method": {"name": "Christoffel's equation for sound, starting from the crystal as relaxed in r²SCAN", "program": "VASP 6.6.1", "run_in": "r²SCAN", "by_quantity": ["Debye temperature, longitudinal speed of sound, transverse speed of sound: r²SCAN, from the elastic constants"], "in_general": "The elastic constants, from strained cells in the ground state's own method, give the speeds and the Debye temperature. Cahill's model gives the conductivity of a glass, and Slack's formula a rough one for the crystal, with no scattering calculated and the anharmonicity guessed from Poisson's ratio. In our test on 51 measured crystals, with r²SCAN's elastic constants, Slack's was typically off by a factor of 2.6, either way. The ground state's own program gives the stresses. Our own scripts fit the elastic constants to them, and apply the published formulas.", "caveats": ["r²SCAN has no long-range dispersion forces, so any speed that rests on contacts between neutral layers, chains or molecules is unsure."]}, "notes": ["r²SCAN has no long-range dispersion forces, so any speed that rests on contacts between neutral layers, chains or molecules is unsure."], "values": {"longitudinal_sound_speed_of_a_polycrystal_in_km/s": 2.38, "shear_sound_speed_of_a_polycrystal_in_km/s": 1.42, "Debye_mean_of_the_sound_speeds_in_km/s": 1.41, "highest_sound_speed_in_any_direction_in_km/s": 3.34, "lowest_sound_speed_in_any_direction_in_km/s": 1.02, "acoustic_impedance_of_a_polycrystal_in_MRayl": 14.3, "Debye_temperature_from_the_elastic_constants_in_K": 129, "least_lattice_thermal_conductivity_at_300_K_by_Cahill's_model_in_W/(m_K)": 0.27, "lattice_thermal_conductivity_at_300_K_by_Slack's_formula_in_W/(m_K)": 1.7}, "structure": {"cell": {"a": 4.307, "c": 32.456}, "sites": [["Sb", "6c", 0, 0, 0.3947], ["Te", "3a", 0, 0, 0], ["Te", "6c", 0, 0, 0.2199]], "relaxed_in": "r²SCAN", "starting_structure": "a measured one from the Crystallography Open Database"}, "notes_on_the_results": {"notes": ["Sound, from the elastic constants by VASP's r²SCAN: in a polycrystal 2.38 km/s lengthwise and 1.42 in shear, from a bulk modulus of 17.8 GPa, a shear modulus of 12.1 GPa and a density of 5.98 g/cm³. Its acoustic impedance is 14.3 MRayl.", "The three waves' speeds in km/s are 3.32, 2.05 and 1.02 along a; 1.46, 1.08 and 1.08 along c. Over all directions they range from 1.02 to 3.34.", "Debye temperature: 129 K, from a mean speed of 1.41 km/s, which is over the single crystal's directions and weights the slowest waves most.", "Cahill's model gives 0.27 W/(m K) at 300 K for the conductivity that its lattice would have as a glass, which is roughly the least that it could have.", "Slack's formula gives 1.7 W/(m K) at 300 K, for 5 atoms in the primitive cell and a Grüneisen parameter of 1.38, which is only guessed from Poisson's ratio, 0.22. No scattering of phonons was calculated."]}, "run_times": {"this_calculation": ["The learned potential PET-OMat, finite-difference Hessian to precondition DFT's relaxation, 5 runs (5 atoms): 7 to 9 s each on 4 vCPUs (AMD EPYC), summing to 40 s.", "VASP, r²SCAN relaxation in a fixed cell for the elastic constants, 5 runs (5 atoms, 392 k-points): from 3.2 min (3 steps) to 8.3 min (4 steps) on 16 vCPUs, summing to 29 min.", "VASP, r²SCAN single point for the elastic constants (5 atoms, 392 k-points): 1.8 min on 4 vCPUs (AMD EPYC).", "Together these used 7.9 vCPU-hours."]}}